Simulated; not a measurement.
{"formula": "Y3Rh4P4", "space_group": "Immm", "property": "Bader charges", "method": {"name": "r²SCAN, with Bader's analysis of the density", "program": "our DFT code", "known_error": "In our tests on over 100 crystals, our DFT code's and VASP's mean charges of an element differed by 0.01 e in the median, and by about 0.3 e at most, in perchlorates, where our DFT code's match a calculation with all the electrons."}, "notes": ["Sites are numbered by element in the order of the structure's list, and are given only where an element's atoms differ by 0.05 e or more.", "A Bader charge is not an oxidation state: in a salt it's usually smaller, and in an alloy it also counts how the atoms share the space.", "Our own script averages the atoms' charges, and gives any maximum of the density on a bond between two like atoms of a non-metal or metalloid to those atoms.", "Electrons between the atoms, as in an electride, count as an atom's unless the density has a maximum there."], "structure": {"cell": {"a": 3.957, "b": 6.93, "c": 13.188}, "sites": [["Y", "2a", 0, 0, 0], ["Y", "4j", 0.5, 0, 0.3785], ["Rh", "8l", 0, 0.2983, 0.3233], ["P", "4h", 0, 0.2086, 0.5], ["P", "4i", 0, 0, 0.2199]], "relaxed_in": "r²SCAN", "starting_structure": "a calculated one from the Alexandria database"}, "values": {"mean_charges_e": {"Y": 1.72, "Rh": -0.42, "P": -0.87}, "charges_of_unlike_sites_e": {"Y1": 1.77, "Y2": 1.7, "P1": -1.2, "P2": -0.55}, "mean_basin_volumes_Å3": {"Y": 13.7, "Rh": 16.9, "P": 18.0}}, "ground_state": {"method": "r²SCAN", "program": "our DFT code", "energy_above_hull_meV_per_atom": 75, "magnetic_order": "none"}, "run_times": {"this_property": ["Our DFT code, r²SCAN single point with Bader charges (11 atoms, 540 k-points): 32 s on 4 vCPUs (AMD EPYC)."]}}